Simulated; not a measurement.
{"formula": "CaNiPt2", "space_group": "R-3m", "property": "plasma frequency and Fermi velocity", "method": {"name": "r²SCAN", "program": "The DFT code and BoltzTraP2 26.3.1", "known_error": "In our tests on 28 metals, its plasma frequencies missed the measured ones by 13% in the median and were mostly too high, most of all in the magnets Fe and FeSn, at 1.7 and 2.6 times the measured."}, "notes": ["BoltzTraP2 interpolated the bands from 290 irreducible k-points. The sums over the Fermi surface are at 300 K, without spin–orbit coupling. The plasma frequency is Drude's, unscreened. All electrons are taken to have one mean free path λ, which isn't calculated. Correlations that make electrons heavier are left out.", "These are the figures of the magnetic order that is given, and can change much with that order."], "caution": "The crystal's structure or ground state is in some doubt; see the notes after the results.", "values": {"plasma_frequency_eV": 3.55, "rms_fermi_velocity_1e5_m_per_s": 3.78, "resistivity_times_mean_free_path_1e-16_ohm_m2": 15.7, "lowest_plasma_frequency_eV": 2.4, "highest_plasma_frequency_eV": 4.01, "resistivity_times_mean_free_path_along_best_axis_1e-16_ohm_m2": 12.8, "resistivity_times_mean_free_path_along_worst_axis_1e-16_ohm_m2": 28.8, "spin_polarisation_of_current_percent": -6}, "structure": {"cell": {"a": 5.371, "c": 24.529}, "sites": [["Ca", "3a", 0, 0, 0], ["Ca", "6c", 0, 0, 0.141], ["Ni", "3b", 0, 0, 0.5], ["Ni", "6c", 0, 0, 0.3326], ["Pt", "18h", 0.1664, 0.8336, 0.2512]], "relaxed_in": "r²SCAN", "starting_structure": "a calculated one from the Open Quantum Materials Database"}, "ground_state": {"method": "r²SCAN", "program": "dft", "energy_above_hull_meV_per_atom": 68, "magnetic_order": "ferrimagnetic", "kind_of_order_is_decided_in_this_method": false}, "notes_on_the_results": {"notes": ["The plasma frequency is 4.01 eV in the ab plane and 2.40 along c, with a root mean square of 3.55.", "The resistivity times λ is 12.8 × 10⁻¹⁶ Ω m² in the ab plane and 28.8 along c, with a harmonic mean of 15.7.", "The mean plasma frequency is 2.44 eV for the majority spin and 2.58 eV for the minority spin, which add in squares. In these sums the two spins have 0.30 and 0.28 states per eV and atom, with root-mean-square velocities of 3.61 and 3.96 × 10⁵ m/s. With one relaxation time, the current's spin polarisation is 6%, in favour of the minority spin.", "The remaining notes are on the crystal's structure and ground state.", "DFT often gives a metal weak moments that the real one lacks, so this one's may not be real."]}, "run_times": {"this_property": ["r²SCAN single point with band energies, 5 runs (12 atoms, 500 k-points, spin-polarised): from 36 s (bands at 48 k-points) to 1.9 min (bands at 320 k-points) on 16 vCPUs (Intel Xeon), summing to 6.0 min.", "BoltzTraP2, band interpolation and Boltzmann transport, 3 runs (12 atoms, 16 bands): from 5 s (48 irreducible k-points) to 7 s (290 irreducible k-points) on 4 vCPUs (Intel Xeon), summing to 17 s.", "Together these used 97 vCPU-minutes."]}}